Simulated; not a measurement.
{"formula": "RuO2", "space_group": "Pbcn", "property": "magnetic ordering temperature, exchange couplings and magnons", "method": {"name": "r²SCAN linear response, with a classical Monte Carlo", "program": "The DFT code and UppASD 6.0.2"}, "notes": ["These values belong to the calculated collinear order, which may well not be the real one, and another order would have others.", "The spins are turned slightly, with all the electrons free to relax, and the energy is mapped on E = −Σ J e·e over pairs of unit vectors, so a positive J favours parallel spins.", "The Curie–Weiss temperature is much rougher than an ordering temperature, and can have the wrong sign where couplings compete.", "A coupling's neighbours are the number of such pairs that an atom of its first site has, on average.", "The remaining notes are on the crystal's structure and ground state.", "Without a U, r²SCAN can turn an insulating oxide or halide with moments into a metal.", "r²SCAN can give a metal moments that are too large, or that the real one lacks, and can choose the wrong order."], "caution": "Some of these results are doubtful; see the notes after them.", "values": {"neel_temperature_K": 354, "mean_field_temperature_K": 464, "curie_weiss_temperature_K": -282, "model_keeps_the_order": true, "magnon_bandwidth_meV": 228, "fastest_magnon_speed_km_per_s": 66, "slowest_magnon_speed_km_per_s": 44, "mean_spins_with_what_they_induce_μB": {"Ru": 1.34}, "chief_couplings": [{"pair": "Ru–Ru", "distance_Å": 3.02, "neighbours": 2, "spins": "opposed", "J_meV": -13.3}, {"pair": "Ru–Ru", "distance_Å": 3.54, "neighbours": 4, "spins": "opposed", "J_meV": -17.4}, {"pair": "Ru–Ru", "distance_Å": 3.56, "neighbours": 4, "spins": "parallel", "J_meV": 7.7}, {"pair": "Ru–Ru", "distance_Å": 4.35, "neighbours": 2, "spins": "parallel", "J_meV": -1.8}, {"pair": "Ru–Ru", "distance_Å": 5.3, "neighbours": 2, "spins": "opposed", "J_meV": 1.2}, {"pair": "Ru–Ru", "distance_Å": 5.3, "neighbours": 2, "spins": "opposed", "J_meV": 0.9}, {"pair": "Ru–Ru", "distance_Å": 5.57, "neighbours": 2, "spins": "parallel", "J_meV": -1.7}]}, "structure": {"cell": {"a": 4.349, "b": 5.575, "c": 5.119}, "sites": [["Ru", "4c", 0, 0.1442, 0.25], ["O", "8d", 0.2375, 0.1155, 0.5819]], "relaxed_in": "r²SCAN", "starting_structure": "a calculated one from the Open Quantum Materials Database"}, "ground_state": {"method": "r²SCAN", "program": "dft", "energy_above_hull_meV_per_atom": 49, "magnetic_order": "antiferromagnetic"}, "notes_on_the_results": {"notes": ["An oxide or a halide without a gap is often a false metal, whose couplings can be far from the real crystal's.", "In this calculation it is a metal.", "All of one atom's couplings add up to: Ru +120 meV. In such a sum each counts as positive where it favours this order. The model fades them out between 12 and 24 Å, and each sum is of the faded ones, though the chief couplings are given whole. In the model, parallel spins lie 96 meV per spin above this order, with the structure held.", "In the model this order is stable against every small turn, so no spiral, canting or other order lies lower.", "The magnons are from linear spin-wave theory without anisotropy. The higher magnons would be broadened by the electrons' spin flips.", "The response is on a k-mesh of 900 points, with a smearing of 0.1 eV. The DFT code warned that this smearing is too wide for a gap on that mesh, so the couplings may be far from those at 0 K.", "A metal's distant couplings converge slowly. In our test on 142 metals of up to 16 atoms, by the force theorem, a k-mesh 1.5 times as fine, with the couplings faded out by 36 Å, changed the mean-field temperature by a median 1%. It changed those stiffnesses and magnon speeds that we would give as values by a median 3%, and one in ten by over 14%, and it reversed the order's stability against small turns in 9 of the metals.", "The remaining notes are on the crystal's structure and ground state.", "The crystal lies 49 meV per atom above another structure of this formula, a measured one (COD 9007541) in space group P4_2/mnm.", "The ground state leaves out spin–orbit coupling, which is strong on Ru, and can change or remove the moments, and with them the order and any gap."]}, "run_times": {"this_property": ["r²SCAN single point (12 atoms, 120 k-points, spin-polarised, light settings): 13 s on 4 vCPUs (AMD EPYC).", "r²SCAN single point with exchange couplings (12 atoms, 900 k-points, spin-polarised): 23 min on 8 vCPUs (Intel Xeon).", "UppASD, classical Heisenberg Monte Carlo temperature scan with the model's ground state and spin waves (4 spins and 3,744 couplings per cell, supercells of some thousands of spins): 5.6 min on 4 vCPUs (Intel Xeon).", "Together these used 3.4 vCPU-hours."]}}